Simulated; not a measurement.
{"formula": "Dy5NiPb3", "space_group": "P6_3/mcm", "property": "optical response and colour of a metal", "method": {"name": "r²SCAN", "program": "our DFT code", "known_error": "In our tests on 21 metals, its reflectance near 633 nm missed the measured one by 4 percentage points in the median, but by 19 to 28 in copper, TiN and AuAl₂, and in an earlier test by 38 in VN."}, "notes": ["The spectrum is that of independent particles, without local fields or spin–orbit coupling. The free electrons' damping isn't calculated, but taken as 0.1 eV. The transitions between bands are smeared by 0.1 eV, and their lifetimes, which would smooth peaks and dips, are left out.", "A reflectance is a flat surface's at normal incidence, and the colour is that of its mirror reflection in daylight. They and ε are means over polarisations. The film is free-standing and has that mean ε, and the sunlight is AM1.5G. The sphere is far smaller than the wavelength, and a value for a range is a mean over photon energy. The dip is the lowest clear local minimum from 390 to 750 nm, and its place is only rough.", "The 4f electrons of Dy are held in the core, so every transition from or to them is missing.", "The lowest plasmon is taken as the first energy at which ε₁ rises through zero with an ε₂ under 2, or under 5 if that zero is sharp. The strongest peak of energy loss can lie far higher. Over 8 eV ε₁ often grazes zero, so the plasmon can be many eV wide, and another zero could have counted. Its energy hasn't been tested against measurement.", "The remaining notes are on the crystal's structure and ground state.", "Dy is calculated as trivalent, with its 4f electrons held in the core, so their moment and levels are left out. Its PAW file is pslibrary's, regenerated with an added f projector that was set by agreement with VASP.", "The ground state's values with spin–orbit coupling are our DFT code's without it, plus the changes that VASP finds in r²SCAN, since our DFT code can't add it with our PAW files that hold 4f electrons in the core."], "values": {"unscreened_plasma_energy_of_free_electrons_eV": 2.21, "least_unscreened_plasma_energy_over_polarisations_eV": 1.7, "polarisation_of_plasmon_and_onset": "along c", "lowest_plasmon_eV": 12.85, "interband_onset_eV": null, "reflectance_percent": {"450 nm": 52, "550 nm": 44, "633 nm": 49, "650 nm": 49}, "permittivity_at_633_nm": {"ε1": 2.4, "ε2": 16}, "dip_in_reflectance": {"wavelength_nm": 560, "reflectance_percent": 43}, "interband_ε2": {"0.5 eV": 52, "0.75 eV": 38, "1 eV": 23, "1.25 eV": 19, "1.5 eV": 19, "2 eV": 16, "3 eV": 11, "5 eV": 10}, "colour_CIELAB": {"L*": 73, "a*": 3, "b*": -5, "C*": 6}, "sunlight_absorbed_by_an_opaque_piece_percent": 49, "daylight_through_a_10_nm_film_percent": 29, "width_of_hyperbolic_range_eV": 0.0, "absorption_of_a_small_sphere_in_water_um2_per_um3": {"400 to 700 nm": 16, "700 to 1350 nm": 6.3}, "mean_interband_ε2_from_800_to_2500_nm": 28}, "structure": {"cell": {"a": 9.091, "c": 6.708}, "sites": [["Dy", "4d", "1/3", "2/3", 0], ["Dy", "6g", 0.2368, 0, 0.25], ["Ni", "2b", 0, 0, 0], ["Pb", "6g", 0.5999, 0, 0.25]], "relaxed_in": "r²SCAN", "starting_structure": "a calculated one from the Materials Project"}, "ground_state": {"method": "r²SCAN", "program": "our DFT code", "energy_above_hull_meV_per_atom": 15, "magnetic_order_without_4f_moments": "none"}, "notes_on_the_results": {"notes": ["The free electrons' plasma energy is 2.21 eV (1.7 across c and 3.0 along c). The plasmon is given for light polarised along c, where the crystal conducts best. That polarisation's ε₁ first rises through zero at 0.88 eV, but with an ε₂ of 21 that is too damped to count as a plasmon. The lowest zero that is sharp, or has little loss, is the plasmon at 12.85 eV.", "For light polarised along c, the ε₂ of the transitions between bands is already over 1 at 0.3 eV, the lowest energy that is looked at, so no onset is given. A clear window, in which it stays under 1 just above the plasmon, is looked for only where the plasmon lies under 5 eV.", "At 633 nm, by axis, ε is 4.4 + 17i across c and −1.6 + 15i along c. Depending on the polarisation, it reflects 47% across c and 51% along c, a contrast of 4 points.", "The absorption of a small sphere of it in water has no strong, clear peak between 0.5 and 5 eV, but rises to 52 μm² per μm³ by 5 eV. The sphere's plasmon needs ε₁ near −3.5 and a small ε₂.", "From 4.12 eV to 4.52 eV, ε₁ is negative for one polarisation and positive for another, and that is the widest of several such stretches. But to count as hyperbolic it has to be larger in size than ε₂ in both, and no such range is 0.05 eV wide. Within that stretch it comes nearest at 4.32 eV, where ε is 0.92 + 10i across c and −1.0 + 9.4i along c."]}, "run_times": {"this_property": ["Our DFT code, r²SCAN single point with independent-particle optics (18 atoms, 175 k-points, 308 bands, k·p interpolation between the k-points): 4.1 min on 4 vCPUs (AMD EPYC)."]}}